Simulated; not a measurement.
{"formula": "Pd2PtB", "space_group": "Pmmn", "property": "orbital make-up of the electronic states", "method": {"name": "r²SCAN, with Löwdin's projections of the states", "program": "our DFT code", "known_error": "In our tests on 61 crystals, our DFT code and VASP agreed within 0.05 eV on a centre and 1 point on a share nine times in ten, but another choice of orbitals often changes a share by 10 to 60% of itself, and typically moves a centre by 0.1 eV, or by 0.3 for an early metal's d and 0.7 for a metal's p."}, "notes": ["Our DFT code projects the states on free atoms' orbitals, made orthogonal by Löwdin's method, and our own script averages over energy, so counts and shares are approximate.", "A shell's centre is the mean energy of the middle 80% of its filled states, over all its element's atoms, and its marks are the means around their 10% and 90% points. Its count includes its share of the bonds, so a formally empty shell has one too.", "Energies are from the Fermi level, and states are counted down to −12 eV, or −17 for B 2p. A shell may have gaps between its marks, so its centre is a mean and needn't be a level. Weight in a distant band can pull a mark far out, and the centre too.", "Densities of states are of both spins, and are converged to about 5%, except beside narrow peaks and in dips. Those at the Fermi level are averaged over about 0.1 eV, so beside a steep edge they take in its tail.", "The rest of the states lies in shells that aren't named, such as most elements' outer s, or in no orbital, as between the atoms. Most metals' empty p shells aren't projected on, so their neighbours' counts and shares take in part of that weight.", "These states are calculated without spin–orbit coupling, which would split Pt 5d."], "values": {"filled_shells": {"Pd 4d": {"electrons_per_atom": 9.2, "centre_eV": -3.14, "lower_mark_eV": -5.7, "upper_mark_eV": -1.1}, "Pt 5d": {"electrons_per_atom": 8.9, "centre_eV": -3.71, "lower_mark_eV": -6.4, "upper_mark_eV": -1.1}, "B 2p": {"electrons_per_atom": 2.3, "centre_eV": -5.28, "lower_mark_eV": -7.3, "upper_mark_eV": -1.9}}, "states_at_the_fermi_level_per_eV_per_atom": 0.36, "mean_states_per_eV_per_atom_in_ranges_from_the_fermi_level": {"−1.5 to 0 eV": 0.85, "−0.3 to 0 eV": 0.38, "0 to 0.3 eV": 0.3, "0 to 1.5 eV": 0.3}, "shares_at_the_fermi_level_percent": {"Pd 4d": 38, "Pt 5d": 24, "B 2p": 14, "the rest": 24}, "states_at_the_fermi_level_per_eV_per_atom_of_its_element": {"Pd 4d": 0.27, "Pt 5d": 0.35, "B 2p": 0.21}}, "structure": {"origin_choice": 2, "cell": {"a": 2.822, "b": 7.751, "c": 4.853}, "sites": [["Pd", "4e", 0.25, 0.0714, 0.2418], ["Pt", "2a", 0.25, 0.25, 0.7498], ["B", "2b", 0.25, 0.75, 0.5729]], "relaxed_in": "r²SCAN", "starting_structure": "a calculated one from the Alexandria database"}, "ground_state": {"method": "r²SCAN", "program": "our DFT code", "energy_above_hull_meV_per_atom": 22, "magnetic_order": "none"}, "notes_on_the_results": {"notes": ["Within 1.5 eV of the Fermi level the density of states, per eV and atom and averaged over about 0.1 eV, is highest (1.52) at −1.20 eV. Within 1.5 eV of the Fermi level it is lowest (0.27) at the upper end of that range."]}, "run_times": {"this_property": ["Our DFT code, r²SCAN single point with density of states (8 atoms, 520 k-points, 2,898-point k-mesh for the density of states): 16 s on 16 vCPUs (AMD EPYC)."]}}